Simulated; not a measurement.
{"formula": "Rb2LiGaSb2", "space_group": "Ibam", "property": "band gap", "method": {"name": "HSE06, without phonons or spin–orbit coupling, but for the values that name the coupling", "program": "dft", "known_error": "In our tests on 150 semiconductors to which it gave 1 to 4 eV, HSE06 missed the measured gap by 0.3 eV on average, and was up to about 1 eV too narrow in ionic ones."}, "notes": ["The change that spin–orbit coupling makes to the gap is from HSE06 made self-consistent with it.", "In our tests on 16 gaps under 4 eV, HSE06 with the coupling was 0.2 eV narrower than measured on average, and it can be 1 eV narrower in an ionic crystal.", "Coordinates of k are in the reciprocal axes of the conventional cell."], "values": {"band_gap_eV": 1.09, "gap_type": "indirect", "valence_top_at": "zone-boundary point k = (0, 1, 0)", "conduction_bottom_at": "Γ", "least_direct_gap_eV": 1.13, "least_direct_gap_at": "zone-boundary point k = (0, 1, 0)", "band_gap_with_spin_orbit_eV": 0.92, "least_direct_gap_with_spin_orbit_eV": 0.95}, "structure": {"cell": {"a": 6.837, "b": 16.216, "c": 6.882}, "sites": [["Rb", "8j", 0.2354, 0.1696, 0], ["Li", "4a", 0, 0, 0.25], ["Ga", "4b", 0.5, 0, 0.25], ["Sb", "8j", 0.2253, 0.409, 0]], "relaxed_in": "r²SCAN+rVV10", "starting_structure": "a calculated one from the Alexandria database"}, "ground_state": {"method": "r²SCAN+rVV10", "program": "dft", "energy_above_hull_meV_per_atom": 0, "band_gap_eV": 0.79, "band_gap_with_spin_orbit_eV": 0.66, "magnetic_order": "none"}, "run_times": {"this_property": ["HSE06 single point with band energies, 2 runs (12 atoms): 15 s (9 k-points, bands at 1 k-point) and 35 s (48 k-points, bands at 3 k-points) on 16 vCPUs (Intel Xeon).", "HSE06+SOC single point with band energies (12 atoms, 9 k-points, bands at 1 k-point): 61 s on 16 vCPUs (Intel Xeon).", "Together these used 30 vCPU-minutes."]}}